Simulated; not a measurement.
{"formula": "ZnAl2Se4", "space_group": "I-4", "property": "orbital make-up of the electronic states", "method": {"name": "r²SCAN, with Löwdin's projections of the states", "program": "our DFT code", "known_error": "In our tests on 61 crystals, our DFT code and VASP agreed within 0.05 eV on a centre and 1 point on a share nine times in ten, but another choice of orbitals often changes a share by 10 to 60% of itself, and typically moves a centre by 0.1 eV, or by 0.3 for an early metal's d and 0.7 for a metal's p."}, "notes": ["Our DFT code projects the states on free atoms' orbitals, made orthogonal by Löwdin's method, and our own script averages over energy, so counts and shares are approximate.", "A shell's centre is the mean energy of the middle 80% of its filled states, over all its element's atoms, and its marks are the means around their 10% and 90% points. Its count includes its share of the bonds, so a formally empty shell has one too.", "In our tests against measurement (in arXiv:1505.05245 and arXiv:2007.11150), r²SCAN put the d states of Zn and Cd 1.6 to 3.2 eV too high.", "Energies are from the valence-band top, and states are counted down to −17 eV. A shell may have gaps between its marks, so its centre is a mean and needn't be a level. Weight in a distant band can pull a mark far out, and the centre too.", "The shares of the highest filled and the lowest empty state are means over any states that are degenerate with them. Those within 0.3 eV can differ, since a flatter band nearby can outweigh that state.", "These states are calculated without spin–orbit coupling, which would split Se 4p.", "The remaining notes are on the crystal's structure and ground state.", "The gap in r²SCAN is typically 20 to 30% too narrow, by our tests."], "caution": "Some of these results are doubtful; see the notes after them.", "structure": {"cell": {"a": 5.57, "c": 10.905}, "sites": [["Zn", "2a", 0, 0, 0], ["Al", "2b", 0, 0, 0.5], ["Al", "2c", 0, 0.5, 0.25], ["Se", "8g", 0.2384, 0.2514, 0.6313]], "relaxed_in": "r²SCAN", "starting_structure": "a measured one from the Crystallography Open Database"}, "values": {"filled_shells": {"Zn 3d": {"electrons_per_atom": 10.0, "centre_eV": -6.12, "lower_mark_eV": -6.2, "upper_mark_eV": -5.7}, "Al 3p": {"electrons_per_atom": 1.7, "centre_eV": null, "lower_mark_eV": null, "upper_mark_eV": -1.4}, "Se 4p": {"electrons_per_atom": 4.7, "centre_eV": -2.09, "lower_mark_eV": -4.8, "upper_mark_eV": -0.3}}, "shares_within_0.3_eV_of_the_valence_band_top_percent": {"Se 4p": 93, "Al 3p": 2, "Zn 3d": 1, "the rest": 4}, "shares_within_0.3_eV_of_the_conduction_band_bottom_percent": {"Se 4p": 16, "Al 3p": 7, "the rest": 76}, "shares_of_the_highest_filled_state_percent": {"Se 4p": 94, "Zn 3d": 2, "Al 3p": 1, "the rest": 3}, "shares_of_the_lowest_empty_state_percent": {"Se 4p": 15, "the rest": 85}}, "ground_state": {"method": "r²SCAN", "program": "our DFT code", "energy_above_hull_meV_per_atom": 0, "magnetic_order": "none"}, "notes_on_the_results": {"notes": ["Part of Al 3p lies far down, among the s bands, which pull its lower mark down to −12.5 eV, and can pull its centre too, which comes out at −5.53 eV, so neither is given as a value.", "The rest of the states lies in shells that aren't named, such as most elements' outer s, or in no orbital, as between the atoms. At the conduction-band bottom it is so large that the named shells are a poor description. Most metals' empty p shells aren't projected on, so their neighbours' counts and shares take in part of that weight.", "The remaining notes are on the crystal's structure and ground state.", "Only estimates put some other structures of this formula higher, so one may still be lower. They rest partly on a stored DFT result in our DFT code's r²SCAN+rVV10, shifted by a fit to the scale of our DFT code's r²SCAN, and partly on a structure that a learned potential relaxed, and DFT didn't."]}, "run_times": {"this_property": ["Our DFT code, r²SCAN single point with density of states (7 atoms, 5×5×5 k-mesh, 11×11×11 k-mesh for the density of states): 20 s on 16 vCPUs (AMD EPYC)."]}}